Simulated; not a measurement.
{"formula": "Na2CeScSe4", "space_group": "P2/m", "property": "Bader charges", "method": {"name": "r²SCAN+rVV10, with Bader's analysis of the density", "program": "our DFT code", "known_error": "In our tests on over 100 crystals, our DFT code's and VASP's mean charges of an element differed by 0.01 e in the median, and by about 0.3 e at most, in perchlorates, where our DFT code's match a calculation with all the electrons."}, "notes": ["A Bader charge is not an oxidation state: in a salt it's usually smaller, and in an alloy it also counts how the atoms share the space.", "Our own script averages the atoms' charges, and gives any maximum of the density on a bond between two like atoms of a non-metal or metalloid to those atoms.", "The remaining notes are on the crystal's structure and ground state.", "r²SCAN leaves the 4f electron of trivalent Ce at the Fermi level, which can make an insulator a metal. A partly filled 4f shell has several states in r²SCAN, and a calculation can end in one that is up to 0.1 eV per atom above the lowest.", "Beside the open 4f shell of trivalent Ce, Eu or Yb, the gap in r²SCAN+rVV10 usually opens at the 4f levels, and was 4 to 8 times too narrow in our tests on five oxides.", "r²SCAN+rVV10 can choose the wrong magnetic order, or give one to a crystal that really has none."], "caution": "The crystal's structure or ground state is in some doubt; see the notes after the results.", "values": {"mean_charges_e": {"Na": 0.86, "Ce": 1.78, "Sc": 1.83, "Se": -1.33}, "mean_basin_volumes_Å3": {"Na": 9.6, "Ce": 20.5, "Sc": 11.2, "Se": 37.4}}, "structure": {"cell": {"a": 7.131, "b": 4.107, "c": 7.246, "beta": 109.02}, "sites": [["Na", "1a", 0, 0, 0], ["Na", "1e", 0.5, 0.5, 0], ["Ce", "1f", 0, 0.5, 0.5], ["Sc", "1g", 0.5, 0, 0.5], ["Se", "2m", 0.2654, 0, 0.7349], ["Se", "2n", 0.2759, 0.5, 0.2748]], "relaxed_in": "r²SCAN+rVV10", "starting_structure": "a calculated one from the Alexandria database"}, "ground_state": {"method": "r²SCAN+rVV10", "program": "our DFT code", "energy_above_hull_meV_per_atom": 31, "magnetic_order": "ferromagnetic", "kind_of_order_is_decided_in_this_method": false}, "notes_on_the_results": {"notes": ["The remaining notes are on the crystal's structure and ground state.", "The magnetic order is undecided, since the lowest states are too close to rank with confidence.", "The gap depends on the order: in r²SCAN+rVV10 and on the same k-points, another state, with opposed spins and no net moment, has a gap that is 0.07 eV wider."]}, "run_times": {"this_property": ["Our DFT code, r²SCAN+rVV10 single point with Bader charges (8 atoms, 210 k-points, spin-polarised): 69 s on 16 vCPUs (Intel Xeon)."]}}